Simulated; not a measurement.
{"formula": "Ba6Fe25S27", "space_group": "P-4m2", "property": "magnetic ordering temperature, exchange couplings and magnons", "method": {"name": "r²SCAN linear response, with a classical Monte Carlo", "program": "The DFT code and UppASD 6.0.2"}, "notes": ["The spins are turned slightly, with all the electrons free to relax, and the energy is mapped on E = −Σ J e·e over pairs of unit vectors, so a positive J favours parallel spins.", "The Curie–Weiss temperature is much rougher than an ordering temperature, and can have the wrong sign where couplings compete.", "A coupling's neighbours are the number of such pairs that an atom of its first site has, on average.", "With the same couplings, quantum spins S would have mean-field and Curie–Weiss temperatures (S + 1)/S times as large as these classical ones.", "An element's sites are numbered as they come in the structure.", "The remaining notes are on the crystal's structure and ground state.", "r²SCAN's large moments can open a gap in a chalcogenide or pnictide of Fe, Co or Ni that is really a metal, as FeSe is, though a real gap may also be over twice as wide.", "r²SCAN can choose the wrong magnetic order, or give one to a crystal that really has none.", "r²SCAN puts the magnetic metals Cr, Fe and Co too low in energy beside many of their compounds, so this crystal's energy above the hull may be too high."], "caution": "The crystal's structure or ground state is in some doubt; see the notes after the results.", "structure": {"cell": {"a": 10.348, "c": 10.442}, "sites": [["Ba", "2e", 0, 0, 0.2006], ["Ba", "4j", 0.3038, 0, 0.4999], ["Fe", "1b", 0.5, 0.5, 0], ["Fe", "8l", 0.1279, 0.371, 0.1327], ["Fe", "8l", 0.1275, 0.3735, 0.8701], ["Fe", "8l", 0.3756, 0.3758, 0.6243], ["S", "1d", 0, 0, 0.5], ["S", "2f", 0.5, 0.5, 0.2294], ["S", "2g", 0, 0.5, 0.2655], ["S", "2g", 0, 0.5, 0.735], ["S", "4j", 0.2447, 0, 0.9993], ["S", "4k", 0.2322, 0.5, 0.5001], ["S", "4k", 0.2558, 0.5, 0.0017], ["S", "8l", 0.2283, 0.229, 0.7288]], "relaxed_in": "r²SCAN", "starting_structure": "a measured one from the Crystallography Open Database"}, "values": {"curie_temperature_K": null, "mean_field_temperature_K": 1000, "curie_weiss_temperature_K": -164, "model_keeps_the_order": true, "magnon_bandwidth_meV": 297, "spin_wave_stiffness_meV_Å2": 341, "exchange_stiffness_pJ_per_m": 2.9, "mean_spins_with_what_they_induce_μB": {"Fe1": 3.47, "Fe3": 3.32, "Fe2": 3.31, "Fe4": 3.43}, "chief_couplings": [{"pair": "Fe4–Fe4", "distance_Å": 2.57, "neighbours": 2, "spins": "parallel", "J_meV": 81.8}, {"pair": "Fe4–Fe4", "distance_Å": 2.6, "neighbours": 1, "spins": "parallel", "J_meV": 94.6}, {"pair": "Fe3–Fe3", "distance_Å": 2.62, "neighbours": 1, "spins": "parallel", "J_meV": 37.7}, {"pair": "Fe3–Fe3", "distance_Å": 2.64, "neighbours": 1, "spins": "parallel", "J_meV": 39.1}, {"pair": "Fe2–Fe2", "distance_Å": 2.65, "neighbours": 1, "spins": "parallel", "J_meV": 40.1}, {"pair": "Fe2–Fe2", "distance_Å": 2.67, "neighbours": 1, "spins": "parallel", "J_meV": 22.5}, {"pair": "Fe3–Fe2", "distance_Å": 2.74, "neighbours": 1, "spins": "opposed", "J_meV": -24.8}, {"pair": "Fe3–Fe2", "distance_Å": 3.58, "neighbours": 1, "spins": "opposed", "J_meV": -53.0}, {"pair": "Fe3–Fe2", "distance_Å": 3.81, "neighbours": 2, "spins": "opposed", "J_meV": -52.2}, {"pair": "Fe2–Fe4", "distance_Å": 3.61, "neighbours": 1, "spins": "opposed", "J_meV": -24.7}, {"pair": "Fe1–Fe4", "distance_Å": 4.32, "neighbours": 8, "spins": "opposed", "J_meV": -18.2}, {"pair": "Fe3–Fe4", "distance_Å": 3.63, "neighbours": 1, "spins": "parallel", "J_meV": -19.4}]}, "ground_state": {"method": "r²SCAN", "program": "dft", "energy_above_hull_meV_per_atom": 34, "magnetic_order": "ferrimagnetic", "kind_of_order_is_decided_in_this_method": false}, "notes_on_the_results": {"notes": ["In this calculation it is an insulator, with a gap of 0.23 eV. That is judged on a k-mesh, between whose points so narrow a gap may close. The moments on S2 (0.16 μB), S4 (0.21 μB), S3 (0.20 μB) and S6 (0.22 μB) count as induced, and not as spins. Induced moments are by Hirshfeld's partitioning.", "All of one atom's couplings add up to: Fe1 +174, Fe3 +255, Fe2 +254, Fe4 +267 meV. In such a sum each counts as positive where it favours this order. The model fades them out between 7 and 14 Å, and each sum is of the faded ones, though the chief couplings are given whole. In the model, parallel spins lie 151 meV per spin above this order, with the structure held.", "In the model this order is stable against every small turn, so no spiral, canting or other order lies lower.", "In a classical Monte Carlo (UppASD) it orders at 389 K, against 1000 K in mean field. Many other orders have almost the same energy, and the order in which the simulated sample began may only be frozen in, so the Monte Carlo's figure is an upper bound. In a ferrimagnet the Curie–Weiss temperature describes only the susceptibility far above the transition, and says little about the transition itself.", "The magnons are from linear spin-wave theory without anisotropy. Their stiffness is the geometric mean of three principal values that run from 180 to 460 meV Å². The highest magnons lie above this calculation's gap of about 0.23 eV, though the theory assumes that they lie far below the electrons' own excitations. So their bandwidth may be far too high.", "The response is on a k-mesh of 32 points, with a smearing of 0.05 eV.", "For Cr, Mn, Fe and Ni, r²SCAN's couplings are usually too strong (judging by Alaei et al., arXiv:2504.15764). Classical spins order too low, which partly hides that in the temperature.", "The remaining notes are on the crystal's structure and ground state.", "Its volume ends 5% larger than in the measured structure from which it began, which is beyond the usual error.", "The crystal's structure is within 0.1 Å of space group P4/mmm.", "The crystal's relaxation began in space group Pm-3m with 58 atoms in the primitive cell, and didn't keep that symmetry."]}, "run_times": {"this_property": ["r²SCAN single point (58 atoms, 3×3×3 k-mesh, spin-polarised, light settings): 31 s on 16 vCPUs (AMD EPYC).", "r²SCAN single point with exchange couplings (58 atoms, 32 k-points, spin-polarised): 10 min on 60 vCPUs (Intel Xeon).", "UppASD, classical Heisenberg Monte Carlo temperature scan with the model's ground state and spin waves (25 spins and 3,283 couplings per cell, supercells of some thousands of spins): 4.6 min on 2 vCPUs (AMD EPYC).", "Together these used 11 vCPU-hours."]}}